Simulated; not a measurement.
{"formula": "AgScP2S6", "space_group": "P-31c", "property": "point defect", "of": {"defect": "Cl on S's site"}, "method": {"name": "HSE06 supercell at one k-point, with the atoms held where r²SCAN+rVV10 left them after a search in PBEsol, and corrected for its size", "program": "VASP 6.6.1, with our DFT code for the band gap and the permittivities, and pydefect 0.10.1 for the correction", "known_error": "Twenty donors' levels were 0.13 eV from measured ones on average, but the eight deeper than 0.1 eV were 0.3 off and the worst 1.2."}, "notes": ["Charges from +1 to −1 were calculated, in a supercell of 60 atoms whose images lie 10.7 Å apart. There, at one mean-value k-point, away from Γ, VASP relaxed eight defect structures with PBEsol, and then, with r²SCAN+rVV10, the best at each charge that the defect held. A relaxation stops, often at its first step in the second functional, once it is predicted to gain under 4 meV more in the first or 8 meV in the second, and that gain is counted. One that runs out of steps may have up to 50 meV left. The size correction (after Kumagai and Oba) uses a static permittivity of 5.4 to 12.4 by axis.", "Only the nearest neighbours are listed, so longer bonds may be left out.", "The remaining notes are on the crystal's structure and ground state.", "r²SCAN+rVV10 puts Cu's and Ag's filled d levels too high, so such a compound's gap is typically 0.6 to 1.1 eV too narrow, and can close."], "caution": "Some of these results are doubtful; see the notes after them.", "values": {"host_band_gap_eV": 2.96, "stable_charges": [1, -1], "further_charges_may_be_stable": true, "transition_levels": [{"charges": "+1/-1", "above_valence_band_eV": 1.57, "below_conduction_band_eV": 1.39}]}, "structure": {"cell": {"a": 6.163, "c": 12.914}, "sites": [["Ag", "2c", "1/3", "2/3", 0.25], ["Sc", "2a", 0, 0, 0.25], ["P", "4f", "1/3", "2/3", 0.6644], ["S", "12i", 0.0303, 0.3383, 0.6209]], "relaxed_in": "r²SCAN+rVV10", "starting_structure": "a measured one from the Crystallography Open Database"}, "ground_state": {"method": "r²SCAN+rVV10", "program": "our DFT code", "energy_above_hull_meV_per_atom": 0, "magnetic_order": "none"}, "notes_on_the_results": {"notes": ["VASP then ran HSE06 on three of the defect's structures and on the perfect cell, with the atoms held. Those are the states that were stable in r²SCAN or might become so, and the hybrid hasn't tested any other charge. The valence-band top is the perfect cell's highest level, moved by r²SCAN's step from its k-point to the true top, and the gap of 3.0 eV is HSE06's by our DFT code.", "As the Fermi level rises through the gap, the defect's charge goes from +1 to −1. (+1/−1) lies 1.57 eV above the valence-band top and 1.39 eV below the conduction-band bottom. It takes more than one electron at once, but there the charge 0 lies 0.01 eV higher, so near that a negative U isn't shown.", "Counting from the valence-band top, the study from r²SCAN+rVV10's energies, in the same gap, has (+1/0) at 1.48 eV; (0/−1) at 1.63 eV.", "At a charge of +1, it has 1 P at 2.14 Å, where S had 1 P at 2.03 Å. At a charge of −1, it has 1 Sc at 2.35 Å, 1 Ag at 2.82 Å and 1 P at 2.83 Å, where S had 1 P at 2.03 Å and 1 Ag at 2.78 Å, and lies 0.7 Å off the site.", "HSE06 often makes so wide a gap too narrow, by a few tenths of an eV or, in the widest, by over 2 eV, so levels may lie further from one edge or both than is given, and one just inside the true gap may be missed."]}, "run_times": {"this_property": ["Our DFT code, r²SCAN single point, 2 runs (20 atoms): 9 s (32 k-points) and 14 s (108 k-points) on 4 vCPUs (AMD EPYC).", "Our DFT code, r²SCAN single point with band energies, 3 runs (20 atoms, 32 k-points): from 7 s (bands at 31 k-points) to 9 s (bands at 26 k-points) on 16 vCPUs (AMD EPYC), summing to 24 s.", "Our DFT code, r²SCAN single point with band energies (20 atoms, 75 k-points, bands at 4 k-points): 10 s on 4 vCPUs (AMD EPYC).", "Our DFT code, HSE06 single point with band energies (20 atoms, 32 k-points, bands at 4 k-points): 1.7 min on 16 vCPUs (AMD EPYC).", "Our DFT code, r²SCAN DFPT Γ-point phonons, permittivity and Born charges with their ground state (20 atoms, 48 k-points, further k-points of its own for the field's response): 64 s on 16 vCPUs (AMD EPYC).", "pydefect, finite-size charge corrections, 9 runs: 2 to 4 s each on 4 vCPUs (AMD EPYC), summing to 21 s.", "Its runs, timed or not, include those on the perfect crystal, and the semilocal search for the defect's structures."]}}